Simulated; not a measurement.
{"formula": "IrGa3", "space_group": "P4_2/mnm", "property": "band gap under pressure", "method": {"name": "r²SCAN, from cells of slightly less and more volume with the shape and atoms relaxed, at 0 K", "program": "dft", "known_error": "In our tests of r²SCAN on nine mostly stiff crystals without moments, the gap's dE/d ln V was on average 1.0 eV from the measured one and its dE/dP 7 meV per GPa, though a soft crystal's error per GPa can be many times that."}, "notes": ["The remaining notes are on the crystal's structure and ground state.", "In an intermetallic compound, boride, carbide or silicide of a transition metal, the gap in r²SCAN can be too wide as well as too narrow.", "With spin–orbit coupling a gap in r²SCAN is usually too narrow, so it needn't be nearer the real one than the gap without."], "caution": "Some of these results are doubtful; see the notes after them.", "values": {"gap_slope_with_pressure_meV_per_GPa": 9.0, "gap_slope_with_log_volume_eV": -1.06, "least_direct_gap_slope_with_log_volume_eV": -1.06, "hydrostatic_bulk_modulus_GPa": 118}, "structure": {"cell": {"a": 6.519, "c": 6.61}, "sites": [["Ir", "4f", 0.1603, 0.1603, 0], ["Ga", "4c", 0, 0.5, 0], ["Ga", "8j", 0.3623, 0.3623, 0.2414]], "relaxed_in": "r²SCAN", "starting_structure": "a calculated one from the Materials Project"}, "ground_state": {"method": "r²SCAN", "program": "dft", "energy_above_hull_meV_per_atom": 31, "band_gap_eV": 0.19, "band_gap_with_spin_orbit_eV": 0.0, "magnetic_order": "none"}, "notes_on_the_results": {"notes": ["With 1% less and more volume (steps of 0.01 in ln V), and the shape and atoms relaxed, the pressure changes by +1.21 and −1.15 GPa, which is a bulk modulus of 118 GPa. Each 1% of volume changes a by 0.20% and c by 0.60%.", "The r²SCAN gap changes by +11 meV when squeezed and by −10 meV when stretched, so dE/d ln V is −1.06 eV and dE/dP is 9.0 meV per GPa.", "The gap stays direct, so the least direct gap has nearly the same slope.", "Its elastic constants didn't settle whether the structure is mechanically stable, and these results are for it with its symmetry kept.", "Spin–orbit coupling closes the gap in r²SCAN, so these values, which leave it out, may be far off.", "The remaining notes are on the crystal's structure and ground state.", "Another structure of this formula, one built by analogy with a form of IrIn₃, in space group Pnma, lies 23 meV per atom below the crystal."]}, "run_times": {"this_property": ["r²SCAN relaxation in a fixed cell, 7 runs (16 atoms, 128 k-points): from 7 s (1 step) to 17 s (5 steps) on 16 vCPUs (AMD EPYC), summing to 79 s.", "r²SCAN single point with band energies, 3 runs (16 atoms, 5×5×5 k-mesh, bands at 68 k-points): 10 to 11 s each on 16 vCPUs (AMD EPYC), summing to 31 s.", "Together these used 29 vCPU-minutes."]}}